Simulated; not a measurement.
{"formula": "MgCoTeO6", "space_group": "P312", "property": "magnetic ordering temperature, exchange couplings and magnons", "method": {"name": "r²SCAN+U (U = 2.3 eV on Co) fit to collinear orders' energies, with a classical Monte Carlo", "program": "The DFT code and UppASD 6.0.2", "known_error": "On oxides and fluorides with a U it was mostly too low, and came within a quarter of the measured ordering temperature for 7 of 9 in our first test but only 1 of 11 in a second, where it gave 0.1 to 2 times the measured one, and it was far too high for a ferromagnetic iodide."}, "notes": ["These values belong to the calculated collinear order, which may well not be the real one, and another order would have others.", "The couplings are from the energies of collinear orders, with the relaxed crystal held. 18 runs were made, in cells of up to 36 atoms. The k-meshes have 24 to 75 points.", "The model leaves out anisotropy, which can hold a collinear order against a small gain.", "The Curie–Weiss temperature is much rougher than an ordering temperature, and can have the wrong sign where couplings compete.", "A coupling's neighbours are the number of such pairs that an atom of its first site has, on average.", "With the same couplings, quantum spins S would have mean-field and Curie–Weiss temperatures (S + 1)/S times as large as these classical ones.", "With a U the couplings and magnons may still be too strong. Classical spins order too low, which can hide that in the temperature.", "The values leave out spin–orbit coupling.", "The remaining notes are on the crystal's structure and ground state.", "In our tests on oxides, the gap in r²SCAN with a U missed measured ones by 0.5 eV on average, and was about as often too wide as too narrow.", "r²SCAN+U can choose the wrong magnetic order, or give one to a crystal that really has none."], "caution": "Some of these results are doubtful; see the notes after them.", "structure": {"cell": {"a": 4.928, "c": 4.519}, "sites": [["Mg", "1a", 0, 0, 0], ["Co", "1d", "1/3", "2/3", 0.5], ["Te", "1f", "2/3", "1/3", 0.5], ["O", "6l", 0.0077, 0.3581, 0.7282]], "relaxed_in": "r²SCAN+U (U = 2.3 eV on Co)", "starting_structure": "a guess, made by putting other elements into a structure that a learned potential had relaxed, and scaling its cell"}, "values": {"neel_temperature_K": null, "mean_field_temperature_K": null, "curie_weiss_temperature_K": -34, "model_keeps_the_order": false, "magnon_bandwidth_meV": null, "mean_spins_with_what_they_induce_μB": {"Co": 1.0}, "chief_couplings": [{"pair": "Co–Co", "distance_Å": 4.52, "neighbours": 2, "spins": "opposed", "J_meV": -1.28}, {"pair": "Co–Co", "distance_Å": 4.93, "neighbours": 6, "spins": "67% opposed", "J_meV": -0.93}, {"pair": "Co–Co", "distance_Å": 6.69, "neighbours": 6, "spins": "33% opposed", "J_meV": -0.06}, {"pair": "Co–Co", "distance_Å": 8.54, "neighbours": 6, "spins": "67% opposed", "J_meV": -0.04}]}, "ground_state": {"method": "r²SCAN+U", "program": "dft", "energy_above_hull_meV_per_atom": 48, "magnetic_order": "antiferromagnetic"}, "notes_on_the_results": {"notes": ["They are fitted to E = −Σ J e·e over pairs of unit vectors, so a positive J favours parallel spins. There are 6 couplings, out to 9.0 Å, which take in those of longer bonds. Of the couplings, 2 are too small to tell from none, and taken as none. The fit misses the energies by 0.02 meV per spin, where those energies span 6.5 meV per spin.", "All of one atom's couplings add up to: Co +4.37 meV. In such a sum each counts as positive where it favours this order. In the model, parallel spins lie 6.5 meV per spin above this order, with the structure held.", "Cooled in UppASD, the model ends in a spiral or canted state, 0.29 meV per spin below this order. That gain is 11.8% of the cooled state's energy. In that state the Co–Co pairs at 4.93 Å that are parallel in this order have a mean cosine of −0.50, and the Co–Co pairs at 4.93 Å that are opposed in this order have a mean cosine of −0.50.", "In a classical Monte Carlo (UppASD) the cooled state orders at 10 K, against 19 K in mean field. Since that state isn't the collinear order that was calculated, neither of its temperatures is given as a value."]}, "run_times": {"this_property": ["r²SCAN+U single point, 6 runs (18 atoms, spin-polarised): from 15 s (75 k-points) to 27 s (48 k-points) on 4 vCPUs (AMD EPYC), summing to 2.1 min.", "r²SCAN+U single point, 12 runs (36 atoms, spin-polarised): from 16 s (24 k-points) to 33 s (36 k-points) on 16 vCPUs (AMD EPYC), summing to 4.9 min.", "UppASD, classical Heisenberg Monte Carlo temperature scan with the model's ground state (2 spins and 20 couplings per cell, supercells of some thousands of spins): 34 s on 16 vCPUs (AMD EPYC).", "Together these used 96 vCPU-minutes."]}}